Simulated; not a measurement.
{"formula": "Li6CrBr8", "space_group": "I4/mmm", "property": "magnetic ground state among collinear orders", "method": {"name": "r²SCAN+U (U = 1 eV on Cr)", "program": "dft", "known_error": "On oxides and halides with a U in our tests, it told rightly whether a magnet has a net moment or is an antiferromagnet in 158 of 184, missed measured ordered moments by 0.3 μB on average, and gave an order to 10 of 11 that really have none. Its competing phases and elements may have used any of our builds. Put on one zero, their energies agreed within 0.13 meV per atom in nine of ten, but about one magnetic run in fifty ended in another state."}, "notes": ["The moments are spins alone, and a site's is that within a sphere whose radius is about 0.4 of its atom's shortest bond.", "In our tests on five chlorides and bromides, the gap in r²SCAN with a U was up to 1.5 eV too narrow.", "With a U, an order of the d orbitals can distort a crystal far more than it really does."], "caution": "Some of these results are doubtful; see the notes after them.", "structure": {"cell": {"a": 7.68, "c": 11.227}, "sites": [["Li", "4c", 0, 0.5, 0], ["Li", "8f", 0.25, 0.25, 0.25], ["Cr", "2a", 0, 0, 0], ["Br", "4d", 0, 0.5, 0.25], ["Br", "4e", 0, 0, 0.257], ["Br", "8h", 0.2379, 0.2379, 0]], "relaxed_in": "r²SCAN+U (U = 1 eV on Cr)", "starting_structure": "a calculated one from the Alexandria database"}, "values": {"magnetic_order": "ferromagnetic", "kind_of_order_is_decided_in_this_method": true, "net_moment_μB_per_formula_unit": 4.0, "magnetisation_T": 0.14, "site_moments_μB": {"Cr": 3.6}, "list_of_orders": [{"order": "parallel spins", "energy_meV_per_magnetic_atom": 0}, {"order": "spins opposed in all of the Cr–Cr pairs at 7.68 Å and half at 7.81 Å", "energy_meV_per_magnetic_atom": 1.2}, {"order": "spins opposed in 3/4 of the Cr–Cr pairs at 7.68 Å and half at 7.81 Å", "energy_meV_per_magnetic_atom": 1.3}, {"order": "spins opposed in half of the Cr–Cr pairs at 7.68 Å and half at 7.81 Å", "energy_meV_per_magnetic_atom": 1.4}]}, "ground_state": {"method": "r²SCAN+U", "program": "dft", "energy_above_hull_meV_per_atom": 12}, "notes_on_the_results": {"notes": ["By their coarse meshes of k-points, the list's energies can be several meV off.", "The crystal's relaxation began in space group Fm-3m with 15 atoms in the primitive cell, and didn't keep that symmetry.", "This is the lowest state found from five collinear starts. The list's distances and energies, per Cr, are from rougher runs with fewer k-points, on the structure relaxed from parallel spins. With the full k-points, and relaxed only where that promised a gain, the best other state lies 1.2 meV per Cr higher. The list leaves out further states, from +3.0 up.", "The electrons with a U may settle in several states, and this is the lowest that a search found in this cell. The orbitals with a U have less symmetry than the starting structure, and the atoms were free to follow. A run that starts from free atoms' orbitals, with high parallel spins, ends instead in a metal. That lies 9 meV per atom above the lowest state that a search of the orbitals finds, with both on a starting guess that a learned potential had relaxed and DFT hadn't."]}}